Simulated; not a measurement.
{"title": "Ligand's swap with surface hydrogen, on Ge(100)-(2×1), with one H on each dimer atom: Si₂Cl₆ swaps Cl for the hydrogen of Ge–H", "sort": "ligand's swap with surface hydrogen", "process": "Steps of this sort occur in area-selective deposition. These molecules and this surface are one of many combinations that were calculated for comparison, and need not be a working process.", "equation": "Ge–H* + Si₂Cl₆ → Ge–Cl* + SiH(SiCl₃)Cl₂", "notation": "A star marks what is bound to the surface. SiCl₃ is trichlorosilyl.", "surface": "Ge(100)-(2×1), with one H on each dimer atom", "molecules": ["Si₂Cl₆, hexachlorodisilane (HCDS)"], "series": [{"series": "on several surfaces: Si₂Cl₆ swaps Cl for the hydrogen of X–H", "what_changes": "the surface", "here": "Ge(100)-(2×1), with one H on each dimer atom"}, {"series": "on Ge(100)-(2×1), with one H on each dimer atom: a precursor of Si swaps Cl for the hydrogen of Ge–H", "what_changes": "the rest of the precursor", "here": "Si₂Cl₆"}], "method": {"slab": "The slab was cut from the bulk crystal, with 7 atomic layers and an H-capped back. The lowest 2 layers and their H are held. The cell has r²SCAN+rVV10's own lattice constants. For this record DFT relaxed all but the 32 held atoms of the slab's 80 (Ge₅₆H₂₄), in a periodic cell of 11.31 by 11.31 Å at 90° (1.28 nm²) that is 27.5 Å high.", "dft": "Plane-wave PAW DFT in our DFT code, with a cutoff of 510 eV (around which the plane waves fade out), a 2×2 mesh of k-points shifted from Γ by 0.5 and 0.5 of a step, Gaussian smearing of 0.01 eV and a dipole correction. Each gas is one molecule in a box, at the same cutoff. Structures were converged on r²SCAN+rVV10's own forces, to 0.03 eV/Å unless a doubt says otherwise, by our optimiser, in which a learned potential only chooses the next point. Each energy is then a single point with a search for lower electronic states, magnetic ones included. The values in HSE06-D3(BJ), rev-vdW-DF2 and RPBE are such single points on r²SCAN+rVV10's structures, and not those methods' own minima or saddles. RPBE has no dispersion term, so can put a state that dispersion binds, as it does a large adsorbed molecule, far too high.", "search": "Paths were searched with the potential PET-MAD (PET-MAD-S 1.6, learned from r²SCAN without spin), with D3(BJ) added. From 2 choices of reacting atoms it relaxed 224 poses with the bonds half made, tried to climb from 32 of them to saddles, and drove the bonds from 20 other starts, and found 31 paths, repeats included. A second learned potential made 171 further searches for saddles and relaxed 200 poses of the adsorbed gas. 6 of the lowest paths were then tried in DFT. The record gives one that runs downhill from the gas if there is one, and otherwise the lowest, preferring those without side reactions. Each saddle has a negative curvature in DFT, and was followed down on both sides. A lower path, or another reaction altogether, may exist. Any barrier between the gas and the path's start wasn't searched for in DFT.", "clusters": "A value “on a cluster” is the slab's in HSE06-D3(BJ), plus the named method's less HSE06-D3(BJ)'s on H10Cl6Ge4Si2, which is cut from each structure around the reacting atoms, with H on its 8 cut bonds. A gas is its own cluster. Those runs are our DFT code's, all-electron and scalar-relativistic, with the functionals in x2c-TZVPPall with added diffuse functions, and with no counterpoise correction. Whatever the cluster leaves out, such as most of a molecule's binding by dispersion, stays the hybrid's. As a test of the cut, the change from r²SCAN+rVV10 to HSE06-D3(BJ) in the barrier differs by 0.01 eV between cluster and slab, or 1% of that value.", "zero_point_terms": "They are harmonic, from the vibrations of 14 atoms at and around the reacting bonds, with all the others held. Each is for r²SCAN+rVV10's own states, and needn't suit a method whose value is between others.", "warnings": "The optimiser's points go through the program's interface for dynamics, which can warn of a trajectory's energy whenever the search jumps to an unrelated structure. A real change of electronic state at a given structure shows against its single point, and is then listed as a doubt."}, "known_errors": ["This sort of step hasn't been checked against measurements. Where 17 of our saddles' energies from the gas were set against experiments, mostly for small molecules on silicon and metals, r²SCAN+rVV10 was off by 0.38 eV on average (70% of their mean size), and too low in 16. On the same structures the error was 0.30 eV (55%) in rev-vdW-DF2, 0.28 eV (51%) in RPBE.", "In 97 random steps of this kind, searched with one potential, a second search with twice the tries found a path more than 0.1 eV lower, or one with no barrier, in 16, where barriers averaged 0.9 eV. Three slower ones hadn't ended, and neither search can find a mechanism that wasn't among its routes.", "On our structures, mostly of non-metals, VASP's single points repeated 133 of r²SCAN+rVV10's barriers to 0.008 eV on average (1% of their mean size), and 159 reaction energies to 0.012 eV (1%). A finer k-mesh moved such values by under 0.01 eV on average (under 1%), and by 0.17 eV at most.", "Energies are electronic ones, extrapolated to no smearing, with no zero-point, thermal or entropy terms and no spin–orbit coupling. They hold for this slab and coverage, and the slab's size wasn't varied for this case."], "reacting_bonds": {"site_and_mechanism": "at a GeH bonded to three Ge", "bonds_to_form": ["Ge50–Cl86", "Si81–H74"], "bonds_to_break": ["Ge50–H74"], "bonds_free_to_break_or_stay": ["Si81–Cl86"]}, "outcome": "One saddle was found on the path.", "values": [{"quantity": "barrier", "definition": "The energy of the saddle less that of the adsorbed complex. The path itself starts 0.10 eV above the latter, and no barrier between those two was calculated.", "eV": {"r²SCAN+rVV10": 1.35, "HSE06-D3(BJ)": 1.34, "rev-vdW-DF2": 1.16, "RPBE": 1.31, "ωB97M-V on a cluster": 1.49}, "agreement": "The slab's 3 methods with dispersion span 0.19 eV, or 14% of r²SCAN+rVV10's value.", "zero_point_term_to_add_eV": {"r²SCAN+rVV10": -0.01}}, {"quantity": "saddle's energy from the gas", "definition": "The energy of the saddle less that of the reactants apart. It's negative where the saddle lies below the gas's level.", "eV": {"r²SCAN+rVV10": 0.85, "HSE06-D3(BJ)": 0.6, "rev-vdW-DF2": 0.72, "RPBE": 1.93, "ωB97M-V on a cluster": 0.77}, "agreement": "The slab's 3 methods with dispersion agree on the sign, and span 0.25 eV, or 29% of r²SCAN+rVV10's value. RPBE, without dispersion, has the same sign as r²SCAN+rVV10.", "zero_point_term_to_add_eV": {"r²SCAN+rVV10": 0.0}}, {"quantity": "reverse barrier", "definition": "The energy of the saddle less that of the path's end.", "eV": {"r²SCAN+rVV10": 1.17, "HSE06-D3(BJ)": 1.2, "rev-vdW-DF2": 1.05, "RPBE": 1.09, "ωB97M-V on a cluster": 1.34}, "agreement": "The slab's 3 methods with dispersion span 0.15 eV, or 13% of r²SCAN+rVV10's value.", "zero_point_term_to_add_eV": {"r²SCAN+rVV10": -0.03}}, {"quantity": "largest rise", "definition": "Each method's own largest rise from one state to a later one, between the reactants and the products, among the states that it calculated. In r²SCAN+rVV10 it's from the adsorbed complex to the saddle.", "eV": {"r²SCAN+rVV10": 1.35, "HSE06-D3(BJ)": 1.34, "rev-vdW-DF2": 1.16, "RPBE": 1.93, "ωB97M-V on a cluster": 1.49}, "agreement": "The slab's 3 methods with dispersion span 0.19 eV, or 14% of r²SCAN+rVV10's value.", "zero_point_term_to_add_eV": {"r²SCAN+rVV10": -0.01}}, {"quantity": "adsorption energy", "definition": "The energy of the adsorbed complex less that of the reactants apart. It's negative where the gas binds, before it reacts. Only places near the reacting sites were searched.", "eV": {"r²SCAN+rVV10": -0.5, "HSE06-D3(BJ)": -0.75, "rev-vdW-DF2": -0.44, "RPBE": 0.62, "ωB97M-V on a cluster": -0.72}, "agreement": "The slab's 3 methods with dispersion agree on the sign, and span 0.31 eV, or 62% of r²SCAN+rVV10's value. RPBE, without dispersion, has the opposite sign to r²SCAN+rVV10.", "zero_point_term_to_add_eV": {"r²SCAN+rVV10": 0.02}}, {"quantity": "reaction energy", "definition": "The energy of the products apart less that of the reactants apart. It's negative where the step releases energy. The surface after was relaxed from this path's end, and may not be in its lowest form.", "eV": {"r²SCAN+rVV10": 0.17, "HSE06-D3(BJ)": 0.11, "rev-vdW-DF2": 0.1, "RPBE": 0.11, "ωB97M-V on a cluster": 0.14}, "agreement": "The slab's 3 methods with dispersion agree on the sign, and span 0.07 eV, or 41% of r²SCAN+rVV10's value. RPBE, without dispersion, has the same sign as r²SCAN+rVV10.", "zero_point_term_to_add_eV": {"r²SCAN+rVV10": 0.01}}, {"quantity": "reaction energy before anything leaves", "definition": "The energy of the path's end less that of the reactants apart.", "eV": {"r²SCAN+rVV10": -0.32, "HSE06-D3(BJ)": -0.6, "rev-vdW-DF2": -0.33, "RPBE": 0.83, "ωB97M-V on a cluster": -0.57}, "agreement": "The slab's 3 methods with dispersion agree on the sign, and span 0.28 eV, or 87% of r²SCAN+rVV10's value. RPBE, without dispersion, has the opposite sign to r²SCAN+rVV10.", "zero_point_term_to_add_eV": {"r²SCAN+rVV10": 0.03}}, {"quantity": "desorption energy of what leaves", "definition": "The energy of the products apart less that of the path's end. It includes the surface's relaxation afterwards, and no barrier to it was searched for.", "eV": {"r²SCAN+rVV10": 0.49, "HSE06-D3(BJ)": 0.71, "rev-vdW-DF2": 0.43, "RPBE": -0.72, "ωB97M-V on a cluster": 0.71}, "agreement": "The slab's 3 methods with dispersion agree on the sign, and span 0.28 eV, or 57% of r²SCAN+rVV10's value. RPBE, without dispersion, has the opposite sign to r²SCAN+rVV10.", "zero_point_term_to_add_eV": {"r²SCAN+rVV10": -0.02}}], "rate_constants": {"about": "log₁₀ of rates in s⁻¹ over one saddle at one site, by harmonic transition-state theory. Each takes its method's energies, and r²SCAN+rVV10's quantum vibrations of the atoms that the zero-point terms cover, with those under 50 cm⁻¹ raised to that. The spread is that of the methods with dispersion. It isn't the whole error, since tunnelling, other paths, anharmonic motion and the other atoms' entropy are left out. None is given where a barrier is too low for the theory, or from a molecule that the method binds by under 3kT. They haven't been checked against measurements, and aren't rates of growth or etching.", "tables": [{"of": "From the gas over the saddle. It's for a free site and an ideal gas at 1 Torr, and holds while adsorbed molecules mostly desorb again. None is given where they would mostly fill the site.", "rates": [{"celsius": 100, "log10_per_second": {"r²SCAN+rVV10": -12.1, "HSE06-D3(BJ)": -8.7, "rev-vdW-DF2": -10.3, "RPBE": -26.6, "ωB97M-V on a cluster": -11.1}, "spread_in_decades": 3.4}, {"celsius": 200, "log10_per_second": {"r²SCAN+rVV10": -9.5, "HSE06-D3(BJ)": -6.8, "rev-vdW-DF2": -8.1, "RPBE": -20.9, "ωB97M-V on a cluster": -8.6}, "spread_in_decades": 2.7}, {"celsius": 300, "log10_per_second": {"r²SCAN+rVV10": -7.7, "HSE06-D3(BJ)": -5.5, "rev-vdW-DF2": -6.6, "RPBE": -17.2, "ωB97M-V on a cluster": -7.0}, "spread_in_decades": 2.2}, {"celsius": 400, "log10_per_second": {"r²SCAN+rVV10": -6.5, "HSE06-D3(BJ)": -4.6, "rev-vdW-DF2": -5.5, "RPBE": -14.5, "ωB97M-V on a cluster": -5.9}, "spread_in_decades": 1.9}]}, {"of": "From the adsorbed complex over the saddle. The molecule can desorb instead, so this doesn't rank gases by how readily they react.", "rates": [{"celsius": 100, "log10_per_second": {"r²SCAN+rVV10": -5.5, "HSE06-D3(BJ)": -5.4, "rev-vdW-DF2": -2.9, "RPBE": null, "ωB97M-V on a cluster": -7.4}, "spread_in_decades": 4.5}, {"celsius": 200, "log10_per_second": {"r²SCAN+rVV10": -1.7, "HSE06-D3(BJ)": -1.6, "rev-vdW-DF2": 0.4, "RPBE": null, "ωB97M-V on a cluster": -3.1}, "spread_in_decades": 3.5}, {"celsius": 300, "log10_per_second": {"r²SCAN+rVV10": 0.8, "HSE06-D3(BJ)": 0.9, "rev-vdW-DF2": 2.6, "RPBE": null, "ωB97M-V on a cluster": -0.4}, "spread_in_decades": 3.0}, {"celsius": 400, "log10_per_second": {"r²SCAN+rVV10": 2.6, "HSE06-D3(BJ)": 2.7, "rev-vdW-DF2": 4.1, "RPBE": null, "ωB97M-V on a cluster": 1.6}, "spread_in_decades": 2.5}]}, {"of": "Backwards from the path's end over the saddle. The molecule can desorb instead, so this doesn't rank gases by how readily they react.", "rates": [{"celsius": 100, "log10_per_second": {"r²SCAN+rVV10": -3.0, "HSE06-D3(BJ)": -3.4, "rev-vdW-DF2": -1.3, "RPBE": null, "ωB97M-V on a cluster": -5.3}, "spread_in_decades": 4.0}, {"celsius": 200, "log10_per_second": {"r²SCAN+rVV10": 0.3, "HSE06-D3(BJ)": 0.0, "rev-vdW-DF2": 1.6, "RPBE": null, "ωB97M-V on a cluster": -1.5}, "spread_in_decades": 3.1}, {"celsius": 300, "log10_per_second": {"r²SCAN+rVV10": 2.4, "HSE06-D3(BJ)": 2.2, "rev-vdW-DF2": 3.5, "RPBE": null, "ωB97M-V on a cluster": 0.9}, "spread_in_decades": 2.6}, {"celsius": 400, "log10_per_second": {"r²SCAN+rVV10": 3.9, "HSE06-D3(BJ)": 3.7, "rev-vdW-DF2": 4.9, "RPBE": null, "ωB97M-V on a cluster": 2.7}, "spread_in_decades": 2.2}]}]}, "notes": ["A separate search over sites and conformers found no product of this equation alone that lies more than 0.05 eV below this path's."], "states": {"about": "All of these are r²SCAN+rVV10's, unless a key names another method. An atom's number is its place in the cell, and a bonded neighbour is any atom within about 1.3 times the sum of the covalent radii, which at a saddle can be a mere contact. Energies count from the surface before the step, with any arriving gas far away. An imaginary wavenumber is from DFT's curvature along a direction that the optimiser's model gave, so its size is a lower limit. Stiff vibrations are the harmonic ones above 1300 cm⁻¹, of the atoms around the reacting bonds alone. Bader's charges are left out where their basins were doubtful, and on a slab with covalent bonds between like atoms, where their signs can mislead. Löwdin's are on another scale, and are too positive by the electrons that their orbitals miss, as their mean shows. A slab's gap and edges are those of the whole thin slab at its k-points, surface states and underside included, so they aren't the material's own. Those points omit Γ, so they can overstate even the slab's gap, and serve only to compare states. Where a molecule has no bound empty level, its LUMO is a state of its box. The dipole is the whole cell's, and is positive where its positive end is on top.", "in_order": [{"state": "the surface before the step", "is": "a minimum", "lengths_Å": {"Ge50–H74": 1.54}, "stiff_vibrations_per_cm": [2048, 2056], "bonded_neighbours_Å": {"Ge50": "H74 1.54, Ge42 2.45, Ge47 2.45, Ge53 2.50", "H74": "Ge50 1.54"}, "loewdin_charges_e": {"Ge50": 0.1, "H74": -0.02, "mean of all atoms": 0.03}, "gap_eV": {"r²SCAN+rVV10": 1.39, "HSE06-D3(BJ)": 1.79}, "band_edges_from_the_vacuum_eV": {"r²SCAN+rVV10": {"highest_filled": -4.93, "lowest_empty": -3.54}, "HSE06-D3(BJ)": {"highest_filled": -5.11, "lowest_empty": -3.32}}, "dipole_e_Å": -0.01}, {"state": "the arriving gas", "is": "a molecule of Si₂Cl₆", "lengths_Å": {"Si81–Cl86": 2.03}, "bonded_neighbours_Å": {"Si81": "Cl87 2.03, Cl86 2.03, Cl88 2.03, Si83 2.33", "Cl86": "Si81 2.03"}, "loewdin_charges_e": {"Si81": 0.91, "Cl86": -0.2, "mean of all atoms": 0.08}, "homo_lumo_gap_eV": {"r²SCAN+rVV10": 6.07, "HSE06-D3(BJ)": 6.81}}, {"state": "the adsorbed complex", "is": "a minimum off the path, the lowest that was found with the gas whole, which may lie at another site", "energy_eV": -0.5, "lengths_Å": {"Si81–Cl86": 2.04, "Si81–H75": 2.63, "Si83–H75": 2.67}, "stiff_vibrations_per_cm": [2052, 2084], "bonded_neighbours_Å": {"H75": "Ge51 1.54", "Si81": "Cl87 2.04, Cl86 2.04, Cl88 2.04, Si83 2.36", "Si83": "Cl85 2.04, Cl82 2.04, Cl84 2.04, Si81 2.36", "Cl86": "Si81 2.04"}, "loewdin_charges_e": {"H75": -0.08, "Si81": 0.88, "Si83": 0.9, "Cl86": -0.2, "mean of all atoms": 0.03}, "gap_eV": {"r²SCAN+rVV10": 1.39, "HSE06-D3(BJ)": 1.79}, "dipole_e_Å": -0.07}, {"state": "the path's start", "is": "a minimum", "energy_eV": -0.4, "lengths_Å": {"Ge50–Cl86": 4.09, "Si81–H74": 3.06, "Ge50–H74": 1.53, "Si81–Cl86": 2.04}}, {"state": "the saddle", "is": "a saddle", "energy_eV": 0.85, "lengths_Å": {"Ge50–Cl86": 2.77, "Si81–H74": 1.54, "Ge50–H74": 1.84, "Si81–Cl86": 2.46}, "angles_deg": {"H74–Ge50–Cl86": 65, "Si81–Cl86–Ge50": 73, "Ge50–H74–Si81": 136, "Cl86–Si81–H74": 77}, "imaginary_wavenumber_per_cm": 116, "stiff_vibrations_per_cm": [1815, 2097], "bonded_neighbours_Å": {"Ge50": "H74 1.84, Ge47 2.45, Ge42 2.48, Ge53 2.51, Cl86 2.77", "H74": "Si81 1.54, Ge50 1.84", "Si81": "H74 1.54, Cl87 2.05, Cl88 2.14, Cl86 2.46, Si83 2.33", "Cl86": "Si81 2.46, Ge50 2.77"}, "loewdin_charges_e": {"Ge50": 0.28, "H74": -0.1, "Si81": 0.8, "Cl86": -0.39, "mean of all atoms": 0.03}, "gap_eV": {"r²SCAN+rVV10": 1.2, "HSE06-D3(BJ)": 1.58}, "dipole_e_Å": -0.52}, {"state": "the path's end", "is": "a minimum", "energy_eV": -0.32, "lengths_Å": {"Ge50–Cl86": 2.21, "Si81–H74": 1.48, "Ge50–H74": 4.06, "Si81–Cl86": 3.4}, "stiff_vibrations_per_cm": [2070, 2234], "bonded_neighbours_Å": {"Ge50": "Cl86 2.21, Ge42 2.45, Ge47 2.46, Ge53 2.49", "H74": "Si81 1.48", "Si81": "H74 1.48, Cl87 2.04, Cl88 2.06, Si83 2.37", "Cl86": "Ge50 2.21"}, "loewdin_charges_e": {"Ge50": 0.29, "H74": -0.09, "Si81": 0.75, "Cl86": -0.26, "mean of all atoms": 0.03}, "gap_eV": {"r²SCAN+rVV10": 1.4, "HSE06-D3(BJ)": 1.8}, "dipole_e_Å": -0.41}, {"state": "the surface after the step", "is": "a minimum", "lengths_Å": {"Ge50–Cl86": 2.19}, "stiff_vibrations_per_cm": [2065], "bonded_neighbours_Å": {"Ge50": "Cl86 2.19, Ge42 2.45, Ge47 2.45, Ge53 2.51", "Cl86": "Ge50 2.19"}, "loewdin_charges_e": {"Ge50": 0.31, "Cl86": -0.27, "mean of all atoms": 0.03}, "gap_eV": {"r²SCAN+rVV10": 1.4, "HSE06-D3(BJ)": 1.79}, "band_edges_from_the_vacuum_eV": {"r²SCAN+rVV10": {"highest_filled": -5.23, "lowest_empty": -3.83}, "HSE06-D3(BJ)": {"highest_filled": -5.42, "lowest_empty": -3.62}}, "dipole_e_Å": -0.23}, {"state": "the leaving gas", "is": "a molecule of Si₂HCl₅", "lengths_Å": {"Si81–H74": 1.48}, "stiff_vibrations_per_cm": [2248], "bonded_neighbours_Å": {"H74": "Si81 1.48", "Si81": "H74 1.48, Cl87 2.04, Cl88 2.04, Si83 2.33"}, "loewdin_charges_e": {"H74": -0.06, "Si81": 0.79, "mean of all atoms": 0.07}, "homo_lumo_gap_eV": {"r²SCAN+rVV10": 5.8, "HSE06-D3(BJ)": 6.53}}]}, "structures": {"about": "Positions in Å of the reacting groups and the atoms that hold them, with the vacuum along +z. The slab is periodic in its plane, so two bonded atoms may be printed a cell apart. The minima and saddles are r²SCAN+rVV10's.", "the path's start": "Ge42 7.16 6.99 14.01; Ge47 9.98 9.81 14.01; Ge50 9.04 7.93 15.25; Ge53 10.80 6.17 15.24; H74 8.72 8.25 16.71; Si81 7.05 9.76 18.78; Cl82 4.55 12.28 19.43; Si83 5.75 10.92 20.34; Cl84 4.61 9.57 21.35; Cl85 7.00 11.88 21.63; Cl86 8.19 11.07 17.73; Cl87 8.25 8.47 19.79; Cl88 5.82 8.70 17.54", "the saddle": "Ge42 7.13 6.97 13.99; Ge47 10.01 9.89 14.00; Ge50 9.12 7.91 15.13; Ge53 10.84 6.09 15.25; H74 7.89 8.49 16.37; Si81 7.74 8.42 17.90; Cl82 8.53 11.82 17.93; Si83 7.99 10.32 19.22; Cl84 6.26 10.88 20.13; Cl85 9.41 10.08 20.66; Cl86 10.18 8.60 17.59; Cl87 7.94 6.55 18.70; Cl88 5.63 8.48 17.56", "the path's end": "Ge42 7.13 6.98 13.98; Ge47 9.99 9.84 14.06; Ge50 9.05 7.87 15.20; Ge53 10.84 6.13 15.23; H74 5.54 8.97 16.90; Si81 5.60 9.45 18.30; Cl82 8.50 11.43 17.13; Si83 7.32 11.01 18.75; Cl84 6.50 12.79 19.34; Cl85 8.51 10.33 20.25; Cl86 8.54 8.03 17.35; Cl87 5.78 7.85 19.55; Cl88 3.81 10.38 18.74"}, "run_times": ["search for the step's paths with the learned potential PET-MAD and D3(BJ) (88 atoms): 1,789 s on 16 vCPUs (Intel Xeon).", "first guesses at the step's saddles with the learned potential PET-MAD and D3(BJ) (88 atoms): 245 s on 16 vCPUs (AMD EPYC).", "searches for saddles and their ends with a learned potential, and not DFT, 3 runs (88 atoms): 6 to 41 s each on one shared H100.", "turning groups about their bonds, with no energies: 2 s on 4 vCPUs (Intel Xeon).", "relaxations with a learned potential, and not DFT, 2 runs (80 to 88 atoms): 8 to 20 s each on one shared H100.", "checks of the proposed structures with the learned potential PET-MAD and D3(BJ), 2 runs (88 atoms): 31 to 87 s each on 8 vCPUs (AMD EPYC, Intel Xeon).", "r²SCAN+rVV10 relaxation in our DFT code, with the learned potential PET-MAD choosing the steps, 8 runs (80 to 88 atoms): 43 to 216 s each on 16 vCPUs (AMD EPYC, Intel Xeon).", "r²SCAN+rVV10 single point in our DFT code, with a search for lower electronic states, 11 runs (80 to 88 atoms): 128 to 415 s each on 16 vCPUs (AMD EPYC, AMD EPYC 9755, Intel Xeon, Intel Xeon 6975P-C).", "r²SCAN+rVV10 relaxation of a molecule in our DFT code, with the learned potential PET-MAD choosing the steps, 2 runs (8 atoms): 21 to 42 s each on 8 vCPUs (AMD EPYC, Intel Xeon).", "r²SCAN+rVV10 single point of a molecule in our DFT code, with a search for lower electronic states, 2 runs (8 atoms): 20 to 29 s each on 8 vCPUs (AMD EPYC).", "r²SCAN+rVV10 search for saddles and their ends in our DFT code, with the learned potential PET-MAD choosing the steps (88 atoms): 1,511 s on 16 vCPUs (AMD EPYC).", "search for the lowest product with the learned potential PET-MAD and D3(BJ) (88 atoms): 335 s on 16 vCPUs (AMD EPYC).", "rev-vdW-DF2 single point of a molecule in our DFT code, with a search for lower electronic states, 2 runs (8 atoms): 17 to 46 s each on 8 vCPUs (AMD EPYC, Intel Xeon).", "RPBE single point of a molecule in our DFT code, with a search for lower electronic states, 2 runs (8 atoms): 11 to 26 s each on 8 vCPUs (AMD EPYC, Intel Xeon).", "HSE06-D3(BJ) single point of a molecule in our DFT code, with a search for lower electronic states (8 atoms): 14 s on one H200.", "HSE06-D3(BJ) single point of a molecule in our DFT code, with a search for lower electronic states (8 atoms): 60 s on 8 vCPUs (Intel Xeon).", "rev-vdW-DF2 single point in our DFT code, with a search for lower electronic states (80 atoms): 61 s on 16 vCPUs (AMD EPYC).", "RPBE single point in our DFT code, with a search for lower electronic states (80 atoms): 61 s on 16 vCPUs (AMD EPYC).", "HSE06-D3(BJ) single point in our DFT code, with a search for lower electronic states (80 atoms): 19 s on one H200.", "rev-vdW-DF2 single points on 4 structures in our DFT code, with a search for lower electronic states (88 atoms): 479 s on 16 vCPUs (Intel Xeon 6975P-C).", "RPBE single points on 4 structures in our DFT code, with a search for lower electronic states (88 atoms): 640 s on 16 vCPUs (Intel Xeon).", "HSE06-D3(BJ) single points on 4 structures in our DFT code, with a search for lower electronic states (88 atoms): 93 s on one H100.", "r²SCAN+rVV10 force constants by finite differences in our DFT code, 5 runs (80 to 88 atoms): 410 to 2,421 s each on 16 vCPUs (AMD EPYC, AMD EPYC 9755, Intel Xeon, Intel Xeon 6975P-C).", "r²SCAN+rVV10 force constants by finite differences in our DFT code, 2 runs (8 atoms): 207 to 227 s each on 8 vCPUs (AMD EPYC, AMD EPYC 9755).", "single points of a molecule or a capped cluster in HSE06-D3(BJ), ωB97M-V, r²SCAN+rVV10, in a triple-zeta basis, in our DFT code, 7 runs (8 to 22 atoms): 7 to 78 s each on 8 vCPUs (AMD EPYC, AMD EPYC 9755)."]}